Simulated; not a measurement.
{"series": "Ions by the loss of Cl from M(SiCl3)Cl2, in the gas", "what_changes": "the central atom, M", "about": "These values are gathered from the members' own records, and the series may have further members that aren't given here. A pair of members is compared in the methods that have both. The methods disagree on it if two put it in opposite orders, each by more than any stated margin, and it's otherwise too close to tell if one is within that margin. Signs are counted likewise. A percentage is null where the mean size is within the margin. Agreement between methods doesn't show that they're right.", "quantities": [{"quantity": "the threshold at 0 K of dissociative attachment, with the electron on what is lost, in eV", "methods_and_checks": ["A threshold is the least energy that an electron has to bring for the parts at rest, with no barrier or resonance calculated, and a negative one means that the step gives out energy. Single points in PySCF, in a triple-zeta basis with diffuse functions (quadruple zeta for CCSD(T)), on ωB97X-D3(BJ) structures, with a shared spin–orbit shift and, unless the value is vertical, zero-point energy. A member may never have been made. Each ion has the lowest form that any start reached. Other isomers weren't searched for, and may lie lower. Thresholds of attachment aren't checked against measurements."], "members": [{"member": "e⁻ + B(SiCl3)Cl2 → B(SiCl3)Cl + Cl⁻", "ωB97M-V": 1.56, "PBE0-D3(BJ)": 1.5, "r²SCAN-D4": 1.39, "B2GP-PLYP-D3(BJ)": 1.51, "CCSD(T)": 1.52}, {"member": "e⁻ + Al(SiCl3)Cl2 → Al(SiCl3)Cl + Cl⁻", "ωB97M-V": 1.38, "PBE0-D3(BJ)": 1.28, "r²SCAN-D4": 1.28, "B2GP-PLYP-D3(BJ)": 1.36, "CCSD(T)": 1.43}, {"member": "e⁻ + Ga(SiCl3)Cl2 → Ga(SiCl3)Cl + Cl⁻", "ωB97M-V": 0.6, "PBE0-D3(BJ)": 0.61, "r²SCAN-D4": 0.58, "B2GP-PLYP-D3(BJ)": 0.67, "CCSD(T)": 0.71}, {"member": "e⁻ + In(SiCl3)Cl2 → In(SiCl3)Cl + Cl⁻", "ωB97M-V": 0.25, "PBE0-D3(BJ)": 0.21, "r²SCAN-D4": 0.17, "B2GP-PLYP-D3(BJ)": 0.23, "CCSD(T)": 0.28}, {"member": "e⁻ + Si(SiCl3)Cl2 → Si(SiCl3)Cl + Cl⁻", "ωB97M-V": -0.24, "PBE0-D3(BJ)": 0.09, "r²SCAN-D4": 0.18, "B2GP-PLYP-D3(BJ)": -0.05, "CCSD(T)": -0.14}], "agreement": {"margin": 0.05, "all methods": {"on_each_member's_sign": {"agree": 4, "disagree": 1}, "on_each_pair's_order": {"agree": 9, "disagree": 0, "too_close_to_tell": 1}}, "PBE0-D3(BJ) against ωB97M-V": {"on_each_member's_sign": {"agree": 4, "disagree": 1}, "on_each_pair's_order": {"agree": 10, "disagree": 0}, "mean_difference": 0.028, "mean_absolute_difference_as_percent_of_the_mean_size": 13.4, "mean_absolute_difference_in_changes_between_members_as_percent_of_their_mean_size": 19.7}, "r²SCAN-D4 against ωB97M-V": {"on_each_member's_sign": {"agree": 4, "disagree": 1}, "on_each_pair's_order": {"agree": 9, "disagree": 0, "too_close_to_tell": 1}, "mean_difference": 0.01, "mean_absolute_difference_as_percent_of_the_mean_size": 19.6, "mean_absolute_difference_in_changes_between_members_as_percent_of_their_mean_size": 26.6}, "B2GP-PLYP-D3(BJ) against ωB97M-V": {"on_each_member's_sign": {"agree": 4, "disagree": 0, "too_close_to_tell": 1}, "on_each_pair's_order": {"agree": 10, "disagree": 0}, "mean_difference": 0.034, "mean_absolute_difference_as_percent_of_the_mean_size": 8.7, "mean_absolute_difference_in_changes_between_members_as_percent_of_their_mean_size": 12.1}, "CCSD(T) against ωB97M-V": {"on_each_member's_sign": {"agree": 5, "disagree": 0}, "on_each_pair's_order": {"agree": 10, "disagree": 0}, "mean_difference": 0.05, "mean_absolute_difference_as_percent_of_the_mean_size": 8.2, "mean_absolute_difference_in_changes_between_members_as_percent_of_their_mean_size": 7.8}}}, {"quantity": "the threshold at 0 K of dissociative ionisation, in eV", "methods_and_checks": ["A threshold is the least energy that an electron has to bring for the parts at rest, with no barrier or resonance calculated, and a negative one means that the step gives out energy. Single points in PySCF, in a triple-zeta basis with diffuse functions (quadruple zeta for CCSD(T)), on ωB97X-D3(BJ) structures, with a shared spin–orbit shift and, unless the value is vertical, zero-point energy. A member may never have been made. Each ion has the lowest form that any start reached. Other isomers weren't searched for, and may lie lower. The check that follows covers only the members that are marked as within it. On 16 measured thresholds of dissociative ionisation (of halomethanes, three hydrides and three carbonyls), ωB97M-V is off by a mean of 0.25 eV (2.1%), which passes the limit of 3% that was set beforehand, as do its trends."], "members": [{"member": "e⁻ + B(SiCl3)Cl2 → B(SiCl3)Cl⁺ + Cl + 2 e⁻", "ωB97M-V": 12.29, "PBE0-D3(BJ)": 12.4, "r²SCAN-D4": 12.36, "B2GP-PLYP-D3(BJ)": 12.25, "CCSD(T)": 12.27}, {"member": "e⁻ + Al(SiCl3)Cl2 → Al(SiCl3)Cl⁺ + Cl + 2 e⁻", "ωB97M-V": 12.05, "PBE0-D3(BJ)": 12.05, "r²SCAN-D4": 12.15, "B2GP-PLYP-D3(BJ)": 12.01, "CCSD(T)": 12.13}, {"member": "e⁻ + In(SiCl3)Cl2 → In(SiCl3)Cl⁺ + Cl + 2 e⁻", "ωB97M-V": 10.89, "PBE0-D3(BJ)": 10.82, "r²SCAN-D4": 10.89, "B2GP-PLYP-D3(BJ)": 10.78, "CCSD(T)": 10.89}, {"member": "e⁻ + Si(SiCl3)Cl2 → Si(SiCl3)Cl⁺ + Cl + 2 e⁻", "ωB97M-V": 11.83, "PBE0-D3(BJ)": 11.96, "r²SCAN-D4": 12.0, "B2GP-PLYP-D3(BJ)": 11.86, "CCSD(T)": 11.92}], "agreement": {"margin": 0.05, "all methods": {"on_each_member's_sign": {"agree": 4, "disagree": 0}, "on_each_pair's_order": {"agree": 6, "disagree": 0}}, "PBE0-D3(BJ) against ωB97M-V": {"on_each_member's_sign": {"agree": 4, "disagree": 0}, "on_each_pair's_order": {"agree": 6, "disagree": 0}, "mean_difference": 0.0425, "mean_absolute_difference_as_percent_of_the_mean_size": 0.7, "mean_absolute_difference_in_changes_between_members_as_percent_of_their_mean_size": 16.1}, "r²SCAN-D4 against ωB97M-V": {"on_each_member's_sign": {"agree": 4, "disagree": 0}, "on_each_pair's_order": {"agree": 6, "disagree": 0}, "mean_difference": 0.085, "mean_absolute_difference_as_percent_of_the_mean_size": 0.7, "mean_absolute_difference_in_changes_between_members_as_percent_of_their_mean_size": 12.2}, "B2GP-PLYP-D3(BJ) against ωB97M-V": {"on_each_member's_sign": {"agree": 4, "disagree": 0}, "on_each_pair's_order": {"agree": 6, "disagree": 0}, "mean_difference": -0.04, "mean_absolute_difference_as_percent_of_the_mean_size": 0.5, "mean_absolute_difference_in_changes_between_members_as_percent_of_their_mean_size": 9.5}, "CCSD(T) against ωB97M-V": {"on_each_member's_sign": {"agree": 4, "disagree": 0}, "on_each_pair's_order": {"agree": 6, "disagree": 0}, "mean_difference": 0.0375, "mean_absolute_difference_as_percent_of_the_mean_size": 0.4, "mean_absolute_difference_in_changes_between_members_as_percent_of_their_mean_size": 9.3}}}, {"quantity": "the threshold at 0 K of dissociative attachment, with the electron on what remains, in eV", "methods_and_checks": ["A threshold is the least energy that an electron has to bring for the parts at rest, with no barrier or resonance calculated, and a negative one means that the step gives out energy. Single points in PySCF, in a triple-zeta basis with diffuse functions (quadruple zeta for CCSD(T)), on ωB97X-D3(BJ) structures, with a shared spin–orbit shift and, unless the value is vertical, zero-point energy. A member may never have been made. Each ion has the lowest form that any start reached. Other isomers weren't searched for, and may lie lower. Thresholds of attachment aren't checked against measurements."], "members": [{"member": "e⁻ + B(SiCl3)Cl2 → B(SiCl3)Cl⁻ + Cl", "note": "The singlet of B(SiCl3)Cl⁻ lies too close to its triplet to be sure of its spin.", "ωB97M-V": 3.37, "PBE0-D3(BJ)": 3.12, "r²SCAN-D4": 3.0, "B2GP-PLYP-D3(BJ)": 3.3, "CCSD(T)": 3.26}, {"member": "e⁻ + Al(SiCl3)Cl2 → Al(SiCl3)Cl⁻ + Cl", "ωB97M-V": 2.16, "PBE0-D3(BJ)": 2.22, "r²SCAN-D4": 2.38, "B2GP-PLYP-D3(BJ)": 2.26, "CCSD(T)": 2.24}, {"member": "e⁻ + In(SiCl3)Cl2 → In(SiCl3)Cl⁻ + Cl", "ωB97M-V": 0.58, "PBE0-D3(BJ)": 0.58, "r²SCAN-D4": 0.64, "B2GP-PLYP-D3(BJ)": 0.51, "CCSD(T)": 0.52}, {"member": "e⁻ + Si(SiCl3)Cl2 → Si(SiCl3)Cl⁻ + Cl", "ωB97M-V": 1.1, "PBE0-D3(BJ)": 1.17, "r²SCAN-D4": 1.23, "B2GP-PLYP-D3(BJ)": 1.16, "CCSD(T)": 1.06}], "agreement": {"margin": 0.05, "all methods": {"on_each_member's_sign": {"agree": 4, "disagree": 0}, "on_each_pair's_order": {"agree": 6, "disagree": 0}}, "PBE0-D3(BJ) against ωB97M-V": {"on_each_member's_sign": {"agree": 4, "disagree": 0}, "on_each_pair's_order": {"agree": 6, "disagree": 0}, "mean_difference": -0.03, "mean_absolute_difference_as_percent_of_the_mean_size": 5.3, "mean_absolute_difference_in_changes_between_members_as_percent_of_their_mean_size": 10.8}, "r²SCAN-D4 against ωB97M-V": {"on_each_member's_sign": {"agree": 4, "disagree": 0}, "on_each_pair's_order": {"agree": 6, "disagree": 0}, "mean_difference": 0.01, "mean_absolute_difference_as_percent_of_the_mean_size": 10.8, "mean_absolute_difference_in_changes_between_members_as_percent_of_their_mean_size": 19.5}, "B2GP-PLYP-D3(BJ) against ωB97M-V": {"on_each_member's_sign": {"agree": 4, "disagree": 0}, "on_each_pair's_order": {"agree": 6, "disagree": 0}, "mean_difference": 0.005, "mean_absolute_difference_as_percent_of_the_mean_size": 4.2, "mean_absolute_difference_in_changes_between_members_as_percent_of_their_mean_size": 6.8}, "CCSD(T) against ωB97M-V": {"on_each_member's_sign": {"agree": 4, "disagree": 0}, "on_each_pair's_order": {"agree": 6, "disagree": 0}, "mean_difference": -0.0325, "mean_absolute_difference_as_percent_of_the_mean_size": 4.0, "mean_absolute_difference_in_changes_between_members_as_percent_of_their_mean_size": 6.3}}}]}